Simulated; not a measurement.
{"formula": "Ag2PdF4", "space_group": "I4/mmm", "property": "spin–orbit splittings at the band edges", "method": {"name": "r²SCAN with spin–orbit coupling", "program": "dft", "known_error": "In our tests on 11 semiconductors with no atom heavier than tellurium, r²SCAN's split-off energies were typically 5% under the measured ones (in Carrier and Wei, arXiv:cond-mat/0403409), while its gaps are usually too narrow, and its spin splittings have had only one test against measurement (Sakano et al., arXiv:1205.3005)."}, "notes": ["The bands, and so the gap, were made self-consistent with spin–orbit coupling, with no atom moved.", "The crystal has an inversion, which with time reversal keeps every level twofold, so no band's spins are split.", "Coordinates of k are in the reciprocal axes of the conventional cell.", "The remaining notes are on the crystal's structure and ground state.", "r²SCAN puts Cu's and Ag's filled d levels too high, so such a compound's gap is typically 1 to 2 eV too narrow, and can close."], "caution": "The crystal's structure or ground state is in some doubt; see the notes after the results.", "structure": {"cell": {"a": 5.867, "c": 6.097}, "sites": [["Ag", "4d", 0, 0.5, 0.25], ["Pd", "2a", 0, 0, 0], ["F", "8h", 0.2377, 0.2377, 0]], "relaxed_in": "r²SCAN", "starting_structure": "a calculated one, made by putting other elements into a structure from the Materials Project or the Crystallography Open Database and relaxing it with the learned potential PET-OMat"}, "values": {"r²SCAN_gap_without_the_coupling_eV": 1.94, "r²SCAN_gap_with_the_coupling_eV": 1.88, "valence_top_at": "zone-boundary point k = (0.5, 0.5, 0)", "conduction_bottom_at": "Γ", "valence_spin_splitting_meV": 0, "valence_spin_splitting_coefficient_α_eV_Å": 0, "conduction_spin_splitting_meV": 0, "conduction_spin_splitting_coefficient_α_eV_Å": 0}, "ground_state": {"method": "r²SCAN", "program": "dft", "energy_above_hull_meV_per_atom": 39, "magnetic_order": "none"}, "notes_on_the_results": {"notes": ["Without the coupling, neither edge is a threefold level that lies clear of the other bands, so no split-off energy is given.", "The remaining notes are on the crystal's structure and ground state.", "The crystal's relaxation moved far from the starting structure.", "The crystal's relaxation began in space group Cmce with 14 atoms in the primitive cell, and ended within 0.03 Å of the higher symmetry of space group I4/mmm.", "The crystal lies 39 meV per atom above another structure of this formula, one built by analogy with a form of Ag₂NiF₄, in space group P2_1/c."]}, "run_times": {"this_property": ["r²SCAN+SOC single point with band energies (7 atoms, 5×5×5 k-mesh, with a search for the band edges over many further k-points): 9 s on 16 vCPUs (AMD EPYC)."]}}